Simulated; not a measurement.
{"formula": "Ca2PdGe3", "space_group": "P6/mmm", "property": "relaxed structure and formation energy", "method": {"name": "r²SCAN", "program": "dft", "known_error": "On alloys and other crystals with few anions or none in our tests, it missed measured formation enthalpies by 0.05 eV per atom and volumes by 1.5% on average. Its competing phases and elements may have used one too. Put on one zero, their energies agreed within 0.13 meV per atom in nine of ten, but about one magnetic run in fifty ended in another state."}, "notes": ["A learned potential took the relaxation's first steps, and DFT finished it. No distortion of lower symmetry was looked for, except any that an order of spins or orbitals brings, so the crystal may be unstable against one.", "The hull is built from a list of measured and predicted phases of these elements, in the same method. Most of those were relaxed by a learned potential and then loosely by DFT, which in a few left the potential's cell as it was.", "In our tests the cohesive energies of 22 transition metals missed by 0.4 eV per atom on average, and a compound carries its elements' errors in proportion.", "The states at the Fermi level are averaged over about 0.1 eV.", "A label such as Ca1 counts that element's sites, in the structure's order.", "Our list of phases has no other structure of this formula, so none was compared."], "values": {"formation_energy_eV_per_atom": -0.746, "energy_above_hull_meV_per_atom": 0, "cohesive_energy_eV_per_atom": 4.06, "band_gap_eV": 0.0, "states_at_fermi_level_per_eV_per_atom": 0.21, "unenhanced_sommerfeld_coefficient_mJ_per_K2_per_mol_of_atoms": 0.5, "density_g_per_cm3": 5.12, "volume_Å3_per_atom": 21.85, "magnetic_order": "none", "dimensions_of_bonding": 3, "is_polar": false, "nearest_neighbours_Å": {"Ge–Ge": 2.45, "Pd–Ge": 2.45, "Ca–Ge": 3.23, "Ca–Pd": 3.23}, "neighbours": {"Ca1": "12 Ge at 3.23 Å", "Ca2": "4 Pd at 3.23 Å and 8 Ge at 3.23 Å", "Pd": "3 Ge at 2.45 Å and 6 Ca at 3.23 Å", "Ge": "2 Ge at 2.45 Å, 1 Pd at 2.45 Å and 6 Ca at 3.23 Å"}, "lowest_mixture_of_other_formulas": [{"formula": "Ca5Pd6Ge6", "space_group": "Im-3m", "share_of_atoms": 0.472, "formation_energy_eV_per_atom": -0.825, "structure_is_from": "the Materials Project"}, {"formula": "CaGe2", "space_group": "R-3m", "share_of_atoms": 0.417, "formation_energy_eV_per_atom": -0.56, "structure_is_from": "the Materials Project"}, {"formula": "CaGe", "space_group": "Cmcm", "share_of_atoms": 0.111, "formation_energy_eV_per_atom": -0.757, "structure_is_from": "the Materials Project"}], "energy_above_that_mixture_meV_per_atom": -39}, "measured": ["Measured: volume 21.82 Å³/atom (diffraction)."], "structure": {"cell": {"a": 8.489, "c": 4.2}, "sites": [["Ca", "1a", 0, 0, 0], ["Ca", "3f", 0.5, 0, 0], ["Pd", "2d", "1/3", "2/3", 0.5], ["Ge", "6m", 0.1665, 0.333, 0.5]], "relaxed_in": "r²SCAN", "before_relaxation": {"source": "a calculated one from the Open Quantum Materials Database", "space_group": "P6/mmm", "cell": {"a": 8.56, "c": 4.202}, "sites": [["Ca", "1a", 0, 0, 0], ["Ca", "3f", 0.5, 0, 0], ["Pd", "2d", "1/3", "2/3", 0.5], ["Ge", "6m", 0.1663, 0.3326, 0.5]]}}, "notes_on_the_results": {"notes": ["The formation energy is relative to fcc Ca, fcc Pd (ferromagnetic in r²SCAN, unlike the real metal; the moments lower it by about 10 meV per atom) and diamond Ge.", "No moments survive from a start with parallel spins."]}, "run_times": {"relaxation_and_ground_state": ["r²SCAN single point, 4 runs (12 atoms): from 13 s (225 k-points, light settings) to 29 s (432 k-points) on 4 vCPUs (AMD EPYC), summing to 83 s.", "r²SCAN relaxation, 2 runs (12 atoms): 11 s (225 k-points, 5 steps) and 13 s (432 k-points, 4 steps) on 16 vCPUs (AMD EPYC).", "r²SCAN single point with band energies (12 atoms, 250 k-points, bands at 98 k-points): 13 s on 16 vCPUs (AMD EPYC).", "Together these used 15 vCPU-minutes."]}}